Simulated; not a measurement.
{"formula": "YbMgH4", "space_group": "Cmc2_1", "property": "electric field gradients and quadrupole couplings", "method": {"name": "r²SCAN", "program": "dft", "known_error": "In our tests on 74 crystals, 83 quadrupole couplings of various elements lay typically 10% from the measured ones, and within 25% four times in five, though small ones can be far off."}, "notes": ["The gradients are for atoms at rest. Vzz is the tensor's principal value of largest size. A coupling is the size of eQVzz/h, for the isotope's tabulated quadrupole moment Q (Stone, IAEA, INDC(NDS)-0833, 2021). A site's number counts its element's sites in the structure's order.", "Spin–orbit coupling is left out, which can move the gradients at and beside Yb. In our tests it moved some heavy elements' by next to nothing, and Bi's in Bi₂Se₃ by over half.", "Our tests had no ²H.", "The remaining notes are on the crystal's structure and ground state.", "r²SCAN binds trivalent Yb too weakly, by about 0.6 eV for each Yb atom beyond its usual error, and divalent YbCl₂ by 0.4, in our tests against measurement.", "r²SCAN puts ytterbium's filled 4f states too high, so the real gap may be much wider than r²SCAN's.", "With spin–orbit coupling a gap in r²SCAN is usually too narrow, so it needn't be nearer the real one than the gap without."], "values": {"sites": {"Yb": {"Vzz_1e21_V_per_m2": null}, "Mg": {"Vzz_1e21_V_per_m2": 0.7, "asymmetry": 0.29, "Vzz_axis": "towards a neighbouring H", "isotope": "25Mg", "quadrupole_coupling_size_MHz": 3.36, "highest_NQR_line_MHz": 0.991}, "H1": {"Vzz_1e21_V_per_m2": 0.74, "asymmetry": 0.5, "isotope": "2H", "quadrupole_coupling_size_MHz": 0.051, "highest_NQR_line_MHz": 0.045}, "H2": {"Vzz_1e21_V_per_m2": 0.107, "asymmetry": 0.49, "isotope": "2H", "quadrupole_coupling_size_MHz": 0.0074, "highest_NQR_line_MHz": 0.0065}, "H3": {"Vzz_1e21_V_per_m2": 0.26, "asymmetry": 0.25, "isotope": "2H", "quadrupole_coupling_size_MHz": 0.018, "highest_NQR_line_MHz": 0.015}, "H4": {"Vzz_1e21_V_per_m2": 0.37, "asymmetry": 0.03, "isotope": "2H", "quadrupole_coupling_size_MHz": 0.026, "highest_NQR_line_MHz": 0.019}}}, "structure": {"cell": {"a": 3.661, "b": 13.079, "c": 5.325}, "sites": [["Yb", "4a", 0, 0.1638, 0], ["Mg", "4a", 0, 0.4176, 0.0596], ["H", "4a", 0, 0.0787, 0.6259], ["H", "4a", 0, 0.2944, 0.2677], ["H", "4a", 0, 0.3265, 0.7772], ["H", "4a", 0, 0.4482, 0.4356]], "relaxed_in": "r²SCAN", "starting_structure": "a calculated one from the Alexandria database"}, "ground_state": {"method": "r²SCAN", "program": "dft", "energy_above_hull_meV_per_atom": 38, "magnetic_order": "none"}, "notes_on_the_results": {"notes": ["In 10²¹ V/m², Vzz comes out as +15.2 (asymmetry 0.20) at Yb. That isn't given as a value, since the f shell may be partly filled, and this calculation can't be relied on for which of its orbitals are filled.", "The remaining notes are on the crystal's structure and ground state.", "Spin–orbit coupling takes the ground state's density of states at the Fermi level from 0.00 to 0.29 per eV per atom."]}, "run_times": {"this_property": ["r²SCAN single point with electric field gradients (12 atoms, 320 k-points): 45 s on 4 vCPUs (Intel Xeon)."]}}